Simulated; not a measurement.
{"formula": "Pb5ZrTi4O15", "space_group": "Cmm2", "property": "point defect", "of": {"defect": "Zr vacancy"}, "method": {"name": "r²SCAN supercell at one k-point, searched from several starting structures in PBEsol, corrected for its size, and set against HSE06's band edges", "program": "VASP 6.6.1, with our DFT code for the band edges and the permittivity, and pydefect 0.10.1 for the correction"}, "notes": ["Charges from +4 to −4 were calculated, in a supercell of 100 atoms whose images lie 10.4 Å apart. There, at one mean-value k-point, away from Γ, VASP relaxed 63 defect structures with PBEsol, and then, with r²SCAN, the best at each charge that the defect held. A relaxation stops, often at its first step in the second functional, once it is predicted to gain under 4 meV more in the first or 8 meV in the second, and that gain is counted. One that runs out of steps may have up to 50 meV left. The size correction (after Kumagai and Oba) uses a static permittivity of 19 to 84 by axis.", "The remaining notes are on the crystal's structure and ground state.", "The gap in r²SCAN is typically 20 to 30% too narrow, by our tests."], "caution": "Some of these results are doubtful; see the notes after them.", "values": {"host_band_gap_eV": 3.21, "stable_charges": [3, 0, -4], "further_charges_may_be_stable": true, "transition_levels": [{"charges": "+3/0", "above_valence_band_eV": 0.28, "below_conduction_band_eV": 2.93}, {"charges": "0/-4", "above_valence_band_eV": 0.51, "below_conduction_band_eV": 2.69}], "formation_energy_with_fermi_level_at_valence_band_top_eV": {"+4": 4.49, "+3": 4.01, "+2": 4.33, "+1": 4.68, "0": 4.84, "-1": 5.78, "-2": 6.31, "-4": 6.9}, "formation_energy_with_fermi_level_in_mid_gap_eV": 0.48, "growth_for_these_energies": {"favours_the_defect": "most", "chemical_potentials_from_elements_at_0_K_eV": {"Zr": -9.03}, "in_equilibrium_with": ["the phases into which the crystal would decompose, in its place", "O₂ gas at 1000 K and 1 bar", "solid ZrO₂ from the Materials Project"]}, "opposite_growth": {"chemical_potentials_from_elements_at_0_K_eV": {"Zr": -6.24}, "in_equilibrium_with": ["the phases into which the crystal would decompose, in its place", "elemental Pb", "solid PbO from the Materials Project", "solid ZrO₂ from the Materials Project"], "adds_to_formation_energy_eV": 2.79}, "unpaired_electrons": {"+3": 1, "0": 2, "-4": 0}, "capture_of_a_carrier": {"charge_before": 0, "captures": "electron", "zero_phonon_line_eV": 2.27, "relaxation_energy_eV": 1.03, "mean_phonon_energy_meV": 115, "huang_rhys_factor": null, "classical_barrier_to_nonradiative_capture_eV": 0.38, "emission_peak_if_radiative_eV": 1.24, "emission_width_at_300_K_eV": 0.82}}, "structure": {"cell": {"a": 5.526, "b": 27.645, "c": 4.381}, "sites": [["Pb", "2a", 0, 0, 0], ["Pb", "4e", 0, 0.2004, -0.0056], ["Pb", "4e", 0, 0.3974, 0.9962], ["Zr", "2b", 0, 0.5, 0.4433], ["Ti", "4e", 0, 0.1025, 0.4478], ["Ti", "4e", 0, 0.2991, 0.4461], ["O", "2b", 0, 0.5, 0.8924], ["O", "4c", 0.25, 0.25, 0.3507], ["O", "4e", 0, 0.103, 0.8459], ["O", "4e", 0, 0.2997, 0.8443], ["O", "8f", 0.2403, 0.0529, 0.3517], ["O", "8f", 0.2484, 0.3485, 0.3477]], "relaxed_in": "r²SCAN", "starting_structure": "a calculated one from the Materials Project"}, "ground_state": {"method": "r²SCAN", "program": "our DFT code", "energy_above_hull_meV_per_atom": 10, "magnetic_order": "none"}, "notes_on_the_results": {"notes": ["Aligned by the mean electrostatic potential, HSE06's valence-band top lies 0.38 eV below r²SCAN's, and its conduction-band bottom 0.53 eV above r²SCAN's, whose gap is 2.29 eV with the supercell's settings. These values leave out spin–orbit coupling, which narrows the ground state's gap by 0.03 eV. Unless it is said below, a deep level stays put while those edges move, so its depth changes by that edge's shift.", "The level (+3/0) takes more than one electron at once (negative U), and there the charge +2 lies 0.04 eV higher and +1 lies 0.12 eV higher. The level (0/−4) takes more than one electron at once (negative U), and there the charge −1 lies 0.43 eV higher, −2 lies 0.44 eV higher and −3 lies 0.22 eV higher with its hole self-trapped (and its self-interaction taken out).", "At a charge of −4, one Pb atom nearby moves 1.1 Å towards the site, and then has 3 O at 2.21 to 2.47 Å. At a charge of 0, with two unpaired electrons and 85% of the atoms' spin on two O, one O atom nearby moves 1.9 Å, and then has 1 O at 1.24 Å. At a charge of +3, with one unpaired electron and 76% of the atoms' spin on three O, one O atom nearby moves 2.1 Å, into the empty site, and then has 2 O at 1.38 Å.", "At a charge of −2 it or the atoms near it can rearrange, but the best such structure that was found misses being stable by 0.44 eV where it comes nearest: one Pb atom nearby moves 1.0 Å towards the site, and then has 3 O at 2.24 to 2.60 Å, while one other Pb atom moves 0.8 Å towards the site.", "These energies put the crystal 10 meV per atom above its competing phases of other formulas, which is within the functional's error, so it is taken as level with them, which narrows the chemical potentials' range or fixes them.", "At a charge of 0 the defect can capture an electron from the conduction-band bottom, which frees 2.27 eV. The atoms then move, by 3.6 amu^½ Å in mass-weighted distance, and give 1.03 eV to phonons, so the emission peaks at 1.24 eV. Of that relaxation, 0.24 eV is the correction for the cell's size, mostly for the ions' polarisation beyond it. The motion and its forces are only those within the cell. By the forces that set off that motion, the phonons' mean energy is 115 meV, and so the Huang–Rhys factor is 8.9. That makes the band 0.81 eV wide at half its height in the cold, and 0.82 eV at 300 K. The two states' parabolas cross 0.38 eV up, which is the classical barrier to capture without light. Any error in HSE06's gap passes into these energies. This capture is at the level (0/−1), 0.94 eV above the valence-band top and 2.27 eV below the conduction-band bottom. That isn't among the levels above, since the state at a charge of −1 misses being stable by 0.43 eV where it comes nearest. In that state, with one unpaired electron and 84% of the atoms' spin on two O, one O atom nearby moves 2.0 Å, and then has 1 O at 1.36 Å. Stiff modes rule the phonons' mean energy, and far softer ones the atoms' motion, so that Huang–Rhys factor can't be trusted. In our tests in GaN, this method's emission peaks were 0.15 to 0.9 eV too low.", "At a charge of −2 at least one starting structure didn't settle, or rearranged the whole cell, and is left out. At a charge of −2 or above, the vacancy's holes can bond the anions around it in many ways. So further starting structures brought those anions together, or moved one towards the empty site. The most promising new structures, if any, were also relaxed in r²SCAN, and count where it finds them clearly lower. A still lower one isn't ruled out. That near the valence-band top, and at so high a charge, (+3/0) may not lie in the gap at all, given the error of the correction for the cell's size.", "With the Fermi level at the valence-band top, the formation energy is 6.61 eV at a charge of −3. By these runs that charge is never stable.", "O₂ is taken as no richer than at 1000 K and 1 bar, and all else is at 0 K. With the Fermi level less than 1.48 eV below the conduction-band bottom its energy is below zero, so it would form until it had pushed the Fermi level back.", "At a charge of +4, where it isn't stable, the last carriers may be the band's own, which only so small a cell holds near the defect. The level (+3/0) lies inside r²SCAN's own valence band, and would leave the gap if it moved with that edge to HSE06's. Each charge's spin was chosen at a k-point that splits degenerate levels, and in PBEsol unless another came close there, so a higher one may be the true one. Only the nearest neighbours are listed, so longer bonds may be left out. In such a compound of Pb and Ti, HSE06's gap may be too wide as well as too narrow, and the levels' depths err with it. The edges' error also passes into the formation energies of charged states, and of those with a shallow or localised carrier."], "on_the_method": {"known_error": "This sort of defect wasn't checked systematically, but donors' levels deeper than 0.1 eV were 0.4 eV from measured ones on average, and anion vacancies' 0.6 eV; formation energies were 0.5 eV off for Schottky and Frenkel pairs, nearly all in halides, and a like calculation of neutral oxygen vacancies was 0.8 eV off."}}, "run_times": {"this_property": ["Our DFT code, r²SCAN single point (25 atoms, 30 k-points): 22 s on 4 vCPUs (AMD EPYC).", "Our DFT code, HSE06 single point with band energies (25 atoms, 30 k-points, bands at 4 k-points): 4.1 min on 16 vCPUs (AMD EPYC).", "Our DFT code, r²SCAN single point with band energies (25 atoms, 72 k-points, bands at 4 k-points): 44 s on 4 vCPUs (AMD EPYC).", "Our DFT code, r²SCAN DFPT Γ-point phonons, permittivity and Born charges with their ground state (25 atoms, 30 k-points, further k-points of its own for the field's response): 2.4 min on 16 vCPUs (AMD EPYC).", "Our DFT code, r²SCAN DFPT Γ-point phonons with their ground state (25 atoms, 100 k-points): 3.1 min on 16 vCPUs (AMD EPYC).", "pydefect, finite-size charge corrections, 73 runs: 2 to 7 s each on 4 vCPUs, summing to 3.7 min.", "Its runs, timed or not, include those on the perfect crystal, and any on an element, but not those behind its hull of competing phases."]}}